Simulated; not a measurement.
{"material": "amorphous SiO₂/largely crystalline HfO₂ with an oxide layer of 75% Sc and 25% Ag", "family": "dipole layers between amorphous silica and largely crystalline hafnia", "design": {"dopant": "Sc", "codopant": "Ag", "share": 25}, "added_cations_1e14_per_cm2": {"Ag": 1.81, "Sc": 5.44}, "method": "Learned potentials made this structure. NEP89 quenched the two films, and PET-MAD relaxed them, and then, with every mass set to 25 u, melted the middle of the stack at 5000 K, held it at 3200 K for 4.5 ps, cooled it to 1400 K in 9 ps and then to 100 K, and relaxed it. r²SCAN at 500 eV (PAW, Γ point, dipole correction) then relaxed it for up to 12 steps, towards 0.12 eV/Å. Atoms tagged 0 stayed where the potentials put them, and those tagged 2 moved as one body. The undoped stacks' and crystalline oxides' values were calculated beforehand in the DFT code, with the same PAW files. A threshold shift is the vacuum step of a blank, which is the same stack with a layer of HfO₂, less this stack's.", "check_against_measurements": "This method missed its check: for six elements, differences between mean shifts were 0.32 V off, where 0.25 was allowed and predicting no change gives 0.44. That supports a large change's direction, and not its size. The other quantities are unchecked. No measured shift was compared for Ag. Measured with Sc alone, in other stacks: −0.05 V for a whole film of its oxide, with fixed charge taken out (Adachi et al., ECS Transactions 11(4), 157, 2007).", "limits": "There is no silicon channel, gate metal or fixed charge, and the layer was put at the interface by hand. The potentials have no explicit long-range electrostatics. PET-MAD's energies favour large dipoles more than r²SCAN's do, so it probably exaggerates differences between layers. The slab's free faces can set its gap. The melt's height is fixed by an assumed volume for each oxide, which the added thickness mostly repeats.", "note": "This is one small glass. Its step scatters from glass to glass by 0.6 to 1.2 V, depending on the layer, so only the mean of many is a prediction. A state's shares are as the DFT code divides it among the atoms, and another division would give other shares.", "zero_of_the_shifts": "The blank only adds HfO₂ to HfO₂, which should shift nothing, yet its vacuum step lies 0.26 ± 0.05 V from that of the stack with no layer, for an unknown cause. So the zero of these shifts is unsure by about that much, and those from the blank were mostly more negative than the measured ones.", "threshold_shift_of_all_cells_V": {"mean": -0.388, "standard_error": 0.074, "cells": 125, "mean_from_the_stack_with_no_layer": -0.122}, "r2SCAN": {"vacuum_step_hafnia_less_silica_eV": -1.053, "slab_gap_eV": 3.699, "highest_filled_state_shares": {"Si": 0.02, "O": 0.47, "Hf": 0.0, "Sc": 0.01, "Ag": 0.5}, "lowest_empty_state_shares": {"Si": 0.01, "O": 0.24, "Hf": 0.03, "Sc": 0.71, "Ag": 0.01}, "threshold_shift_V": -0.813, "largest_force_left_eV_per_angstrom": 0.106, "dopants": {"Ag": {"effective_coordination_number": 3.07, "oxygen_bond_angstrom": 2.326, "share_of_its_oxygens_on_Si": 0.71, "share_of_its_oxygens_on_Hf": 0.14}, "Sc": {"effective_coordination_number": 4.4, "oxygen_bond_angstrom": 2.074, "share_of_its_oxygens_on_Si": 0.85, "share_of_its_oxygens_on_Hf": 0.15}}, "Si_O_Si_bridges": 39, "oxygens_on_one_Si": 18, "O_O_bonds": 0}, "structure_from_the_learned_potentials": {"cell_angstrom": [10.5, 10.5, 29.0], "elements": "Si O O O O Si O Si O O O O O O O O Si O O O O Si Si O Si Si Si Si O O O O O O O O O Si O O O Si Si O O O Si O Si Si Si Si O O Si O O O O O O O Si Si O O Si Si O Si O O O O O O O Hf O O O O O O Hf Hf Hf Hf Hf Hf Hf O O Hf Hf Hf Hf Hf Hf Hf Hf Hf Hf O O O O O Hf O O O Hf O O Hf O O O O O O O O O O O O O Hf O O Hf O O O O O Hf O O O O O Sc Sc Sc O O O O Ag O Sc O Sc Sc Ag O O O O", "tags": "000001100110010111111111100010001000000110111110011101001001010011111110221112121112121112222121111112212212211121221112221222122211222211122112111111111111111111", "positions_angstrom": [[9.438, 1.567, 7.513], [3.667, 6.087, 7.673], [10.252, 8.343, 5.893], [7.912, 2.169, 7.666], [0.241, 3.894, 8.794], [8.958, 9.969, 11.516], [2.029, 3.904, 12.638], [0.986, 3.529, 7.421], [6.335, 0.138, 7.428], [7.418, 7.389, 10.18], [5.201, 8.209, 13.718], [3.45, 8.221, 9.196], [4.907, 9.695, 5.536], [1.574, 2.098, 10.842], [9.073, 8.654, 8.392], [1.596, 6.46, 13.141], [2.012, 5.388, 11.972], [0.141, 8.899, 14.468], [1.058, 5.549, 10.678], [1.918, 1.295, 13.436], [0.025, 6.099, 17.812], [6.018, 7.033, 10.824], [4.608, 8.982, 16.126], [3.068, 8.963, 12.744], [10.246, 5.013, 9.865], [6.342, 1.71, 7.783], [2.511, 9.424, 8.606], [1.383, 8.343, 6.096], [8.514, 7.555, 14.731], [2.467, 2.821, 7.544], [5.47, 8.047, 7.476], [5.261, 2.635, 6.967], [9.525, 5.002, 13.631], [9.355, 0.16, 6.733], [1.267, 4.969, 6.747], [10.402, 2.577, 6.657], [9.43, 6.233, 9.133], [3.481, 10.419, 5.948], [10.253, 1.352, 8.907], [1.796, 10.306, 9.711], [5.261, 6.326, 9.586], [2.72, 5.62, 6.426], [1.357, 2.44, 12.478], [9.253, 4.358, 10.958], [5.901, 1.896, 9.384], [5.271, 8.396, 11.191], [4.817, 4.948, 12.442], [7.583, 8.795, 6.148], [6.082, 9.27, 6.612], [4.711, 9.201, 12.494], [6.974, 0.479, 15.982], [8.885, 7.68, 9.65], [2.229, 6.995, 5.662], [3.168, 9.07, 15.382], [9.071, 9.065, 6.804], [2.196, 9.582, 5.378], [3.564, 5.624, 11.579], [1.453, 8.596, 7.702], [3.56, 4.339, 5.76], [5.159, 0.238, 12.335], [3.37, 10.364, 7.588], [9.49, 8.52, 10.894], [4.518, 7.212, 8.485], [3.714, 2.834, 6.447], [8.568, 9.682, 13.059], [10.372, 0.292, 11.399], [9.003, 9.113, 14.497], [9.197, 3.84, 12.507], [7.779, 0.342, 10.909], [0.686, 0.891, 10.151], [7.793, 3.096, 12.812], [3.457, 1.497, 5.517], [0.297, 9.825, 21.596], [3.801, 2.052, 21.804], [0.442, 3.434, 18.045], [9.005, 0.643, 19.392], [5.499, 8.636, 19.937], [7.3, 0.579, 23.185], [5.486, 3.404, 19.97], [7.296, 9.825, 21.598], [3.822, 3.563, 17.925], [5.541, 5.885, 19.743], [2.118, 3.445, 19.988], [5.548, 6.986, 23.616], [7.303, 4.744, 19.498], [3.799, 0.578, 23.183], [9.24, 2.252, 18.005], [7.306, 10.051, 19.453], [1.759, 7.194, 17.871], [2.048, 8.416, 22.08], [9.049, 3.17, 22.1], [9.047, 4.544, 23.569], [2.05, 1.729, 23.62], [8.97, 7.37, 18.405], [5.548, 8.416, 22.08], [0.329, 10.029, 19.38], [2.072, 2.137, 18.431], [5.506, 2.195, 18.357], [5.621, 7.325, 18.295], [3.731, 4.924, 19.486], [3.796, 10.053, 19.462], [7.298, 5.836, 23.195], [3.798, 5.836, 23.194], [3.742, 6.417, 18.002], [9.048, 6.985, 23.615], [5.547, 9.79, 23.547], [7.044, 0.789, 17.609], [2.046, 4.544, 23.569], [5.549, 3.168, 22.101], [4.292, 9.0, 17.735], [7.327, 8.634, 18.035], [2.06, 0.702, 19.85], [0.298, 5.835, 23.193], [6.821, 5.015, 15.243], [3.796, 4.576, 21.615], [0.299, 0.579, 23.183], [5.599, 0.706, 19.725], [8.319, 10.132, 15.568], [0.165, 8.602, 17.914], [0.297, 4.577, 21.614], [5.548, 4.544, 23.569], [7.299, 4.578, 21.614], [2.147, 8.676, 19.604], [0.298, 2.054, 21.805], [9.051, 9.788, 23.548], [2.047, 6.985, 23.614], [3.762, 1.052, 17.969], [3.798, 7.3, 21.798], [0.297, 7.299, 21.797], [9.048, 8.415, 22.08], [7.325, 6.147, 17.96], [9.071, 3.425, 19.894], [2.05, 3.168, 22.1], [9.049, 1.728, 23.622], [7.298, 7.299, 21.797], [7.3, 2.054, 21.806], [9.109, 2.569, 16.122], [7.248, 3.3, 18.08], [0.213, 4.798, 19.502], [5.551, 1.728, 23.622], [2.049, 9.791, 23.549], [1.902, 5.942, 19.54], [9.059, 8.681, 19.972], [3.794, 9.824, 21.595], [1.897, 9.951, 13.995], [6.333, 1.649, 11.465], [7.8, 3.338, 14.902], [5.106, 3.437, 12.03], [6.578, 1.858, 15.283], [9.011, 5.966, 19.856], [6.12, 5.99, 12.097], [4.95, 4.483, 16.229], [5.329, 7.482, 16.097], [6.518, 6.739, 14.49], [5.654, 10.089, 15.707], [3.259, 7.162, 14.275], [0.072, 6.585, 14.514], [3.807, 2.537, 10.045], [10.292, 2.659, 12.714], [0.496, 0.941, 17.875], [1.736, 6.784, 15.771], [4.457, 5.497, 13.969]]}, "structure_after_r2SCAN": {"cell_angstrom": [10.5, 10.5, 29.0], "elements": "Si O O O O Si O Si O O O O O O O O Si O O O O Si Si O Si Si Si Si O O O O O O O O O Si O O O Si Si O O O Si O Si Si Si Si O O Si O O O O O O O Si Si O O Si Si O Si O O O O O O O Hf O O O O O O Hf Hf Hf Hf Hf Hf Hf O O Hf Hf Hf Hf Hf Hf Hf Hf Hf Hf O O O O O Hf O O O Hf O O Hf O O O O O O O O O O O O O Hf O O Hf O O O O O Hf O O O O O Sc Sc Sc O O O O Ag O Sc O Sc Sc Ag O O O O", "tags": "000001100110010111111111100010001000000110111110011101001001010011111110221112121112121112222121111112212212211121221112221222122211222211122112111111111111111111", "positions_angstrom": [[9.438, 1.567, 7.513], [3.667, 6.087, 7.673], [10.252, 8.343, 5.893], [7.912, 2.169, 7.666], [0.241, 3.894, 8.794], [9.035, 9.971, 11.443], [2.078, 3.976, 12.541], [0.986, 3.529, 7.421], [6.335, 0.138, 7.428], [7.538, 7.446, 10.309], [5.2, 8.235, 13.548], [3.45, 8.221, 9.196], [4.907, 9.695, 5.536], [1.601, 2.135, 10.795], [9.073, 8.654, 8.392], [1.623, 6.522, 12.998], [2.059, 5.446, 11.851], [0.193, 8.906, 14.287], [1.099, 5.598, 10.57], [2.06, 1.391, 13.385], [0.064, 6.022, 17.519], [6.079, 7.073, 10.77], [4.631, 8.949, 15.89], [3.092, 9.056, 12.526], [10.265, 5.026, 9.84], [6.342, 1.71, 7.783], [2.511, 9.424, 8.606], [1.383, 8.343, 6.096], [8.587, 7.544, 14.677], [2.467, 2.821, 7.544], [5.47, 8.047, 7.476], [5.261, 2.635, 6.967], [9.556, 5.014, 13.583], [9.355, 0.16, 6.733], [1.267, 4.969, 6.747], [10.402, 2.577, 6.657], [9.43, 6.233, 9.133], [3.481, 10.419, 5.948], [10.253, 1.352, 8.907], [1.809, 10.326, 9.699], [5.386, 6.346, 9.511], [2.72, 5.62, 6.426], [1.427, 2.5, 12.43], [9.305, 4.368, 10.948], [5.92, 1.902, 9.373], [5.307, 8.44, 11.045], [4.833, 4.967, 12.316], [7.583, 8.795, 6.148], [6.082, 9.27, 6.612], [4.738, 9.251, 12.338], [7.026, 0.44, 15.779], [8.962, 7.693, 9.656], [2.229, 6.995, 5.662], [3.199, 9.118, 15.152], [9.071, 9.065, 6.804], [2.196, 9.582, 5.378], [3.606, 5.67, 11.43], [1.453, 8.596, 7.702], [3.56, 4.339, 5.76], [5.238, 0.273, 12.216], [3.37, 10.364, 7.588], [9.668, 8.563, 10.817], [4.518, 7.212, 8.485], [3.714, 2.834, 6.447], [8.533, 9.571, 12.926], [10.444, 0.32, 11.437], [9.062, 9.087, 14.364], [9.251, 3.838, 12.484], [7.889, 0.373, 10.815], [0.707, 0.916, 10.144], [7.846, 3.073, 12.737], [3.457, 1.497, 5.517], [0.323, 9.706, 21.302], [3.827, 1.933, 21.511], [0.466, 3.342, 17.755], [9.043, 0.542, 19.149], [5.533, 8.542, 19.658], [7.326, 0.46, 22.891], [5.511, 3.3, 19.672], [7.321, 9.706, 21.304], [3.83, 3.469, 17.65], [5.565, 5.785, 19.472], [2.144, 3.333, 19.698], [5.573, 6.867, 23.322], [7.321, 4.653, 19.203], [3.825, 0.459, 22.89], [9.274, 2.136, 17.749], [7.332, 9.948, 19.178], [1.802, 7.135, 17.687], [2.074, 8.298, 21.787], [9.074, 3.051, 21.807], [9.072, 4.425, 23.276], [2.075, 1.61, 23.326], [8.989, 7.274, 18.105], [5.574, 8.297, 21.787], [0.345, 9.938, 19.097], [2.094, 2.043, 18.133], [5.53, 2.114, 18.06], [5.636, 7.229, 18.034], [3.752, 4.819, 19.214], [3.831, 9.99, 19.191], [7.323, 5.717, 22.901], [3.823, 5.717, 22.901], [3.761, 6.326, 17.768], [9.073, 6.866, 23.322], [5.572, 9.671, 23.254], [7.122, 0.731, 17.399], [2.072, 4.425, 23.276], [5.575, 3.049, 21.808], [4.296, 8.917, 17.492], [7.34, 8.553, 17.746], [2.081, 0.606, 19.552], [0.323, 5.716, 22.9], [6.787, 5.032, 15.02], [3.822, 4.457, 21.322], [0.325, 0.46, 22.89], [5.62, 0.618, 19.436], [8.407, 10.154, 15.397], [0.188, 8.527, 17.639], [0.323, 4.458, 21.32], [5.574, 4.425, 23.275], [7.324, 4.459, 21.321], [2.171, 8.57, 19.342], [0.324, 1.935, 21.511], [9.077, 9.67, 23.255], [2.073, 6.866, 23.32], [3.794, 0.964, 17.68], [3.824, 7.181, 21.505], [0.323, 7.18, 21.503], [9.074, 8.296, 21.787], [7.335, 6.065, 17.685], [9.087, 3.32, 19.594], [2.076, 3.049, 21.807], [9.075, 1.609, 23.329], [7.324, 7.18, 21.504], [7.326, 1.935, 21.512], [9.132, 2.471, 15.871], [7.259, 3.246, 17.756], [0.231, 4.702, 19.208], [5.577, 1.61, 23.329], [2.075, 9.672, 23.255], [1.914, 5.84, 19.302], [9.078, 8.571, 19.678], [3.819, 9.705, 21.302], [1.916, 9.995, 13.78], [6.432, 1.678, 11.398], [7.757, 3.326, 14.811], [5.155, 3.472, 11.902], [6.543, 1.815, 15.119], [9.035, 5.866, 19.554], [6.141, 6.025, 12.039], [4.871, 4.413, 15.936], [5.283, 7.418, 15.855], [6.562, 6.754, 14.3], [5.752, 9.995, 15.521], [3.288, 7.18, 14.104], [0.126, 6.584, 14.433], [3.822, 2.463, 10.032], [10.364, 2.681, 12.701], [0.511, 0.844, 17.59], [1.823, 6.796, 15.584], [4.42, 5.496, 13.824]]}, "run_times": ["melt and quench of 2 cells with the learned potential PET-MAD, 64 runs (162 atoms): 1,986 to 4,595 s each on 4 vCPUs (AMD EPYC, Intel Xeon).", "r²SCAN relaxation, 125 runs (162 atoms): 136 to 668 s each on 16 vCPUs (AMD EPYC, Intel Xeon).", "HSE06 single point, 4 runs (162 atoms): 524 to 683 s each on 16 vCPUs (AMD EPYC)."]}